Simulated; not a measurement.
{"series": "Al0.67Sc0.33N with n In on cation sites, in a cell of 48 formula units, stress-free", "what_changes": "the number n", "about": "These values are gathered from the members' own records, and the series may have further members that aren't given here. A pair of members is compared in the methods that have both. The methods disagree on it if two put it in opposite orders, each by more than any stated margin, and it's otherwise too close to tell if one is within that margin. Signs are counted likewise. A percentage is null where the mean size is within the margin. Agreement between methods doesn't show that they're right.", "quantities": [{"quantity": "the rock salt phase's energy over the wurtzite phase's, in meV per formula unit", "methods_and_checks": ["DFT, from structures that the learned potential PET-MAD proposed. Each semilocal functional has its own relaxations, and any other method is a single point on those of r²SCAN+rVV10. Rock salt's cations are always quasi-random. The nearest checks against measurements follow, for r²SCAN+rVV10. The dopant's share past which rock salt is lower than wurtzite, against where it first appears in films: 33% off on 4 values (mark 25%). This missed our marks. It's 49% against 35 to 40% in AlScN, 37% against 58% in ZnMgO, and 19% against 30% in AlCrN."], "members": [{"member": "n = 0 (Al32Sc16N48)", "r²SCAN+rVV10": 101.9, "r²SCAN": 147.4, "PBEsol": 26.4, "LDA": 3.3, "HSE06": 109.0}, {"member": "n = 1 (Al31Sc16InN48)", "r²SCAN+rVV10": 114.5, "r²SCAN": 160.2, "PBEsol": 42.3, "LDA": 19.9, "HSE06": 124.4}, {"member": "n = 2 (Al30Sc16In2N48)", "r²SCAN+rVV10": 136.1, "r²SCAN": 182.4, "PBEsol": 64.9, "LDA": 43.4, "HSE06": 148.3}, {"member": "n = 4 (Al28Sc16In4N48)", "r²SCAN+rVV10": 147.8, "r²SCAN": 194.9, "PBEsol": 82.8, "LDA": 61.9, "HSE06": 166.1}, {"member": "n = 6 (Al26Sc16In6N48)", "r²SCAN+rVV10": 169.3, "r²SCAN": 217.0, "PBEsol": 109.4, "LDA": 89.7, "HSE06": 192.8}, {"member": "n = 8 (Al24Sc16In8N48)", "r²SCAN+rVV10": 165.1, "r²SCAN": 214.0, "PBEsol": 113.0, "LDA": 93.2, "HSE06": 195.0}], "agreement": {"margin": 2.0, "all methods": {"on_each_member's_sign": {"agree": 6, "disagree": 0}, "on_each_pair's_order": {"agree": 14, "disagree": 1}}, "r²SCAN against r²SCAN+rVV10": {"on_each_member's_sign": {"agree": 6, "disagree": 0}, "on_each_pair's_order": {"agree": 15, "disagree": 0}, "mean_difference": 46.9, "mean_absolute_difference_as_percent_of_the_mean_size": 33.7, "mean_absolute_difference_in_changes_between_members_as_percent_of_their_mean_size": 4.8}, "PBEsol against r²SCAN+rVV10": {"on_each_member's_sign": {"agree": 6, "disagree": 0}, "on_each_pair's_order": {"agree": 14, "disagree": 1}, "mean_difference": -66.0, "mean_absolute_difference_as_percent_of_the_mean_size": 47.4, "mean_absolute_difference_in_changes_between_members_as_percent_of_their_mean_size": 32.0}, "LDA against r²SCAN+rVV10": {"on_each_member's_sign": {"agree": 6, "disagree": 0}, "on_each_pair's_order": {"agree": 14, "disagree": 1}, "mean_difference": -87.2, "mean_absolute_difference_as_percent_of_the_mean_size": 62.7, "mean_absolute_difference_in_changes_between_members_as_percent_of_their_mean_size": 37.0}, "HSE06 against r²SCAN+rVV10": {"on_each_member's_sign": {"agree": 6, "disagree": 0}, "on_each_pair's_order": {"agree": 14, "disagree": 1}, "mean_difference": 16.8, "mean_absolute_difference_as_percent_of_the_mean_size": 12.1, "mean_absolute_difference_in_changes_between_members_as_percent_of_their_mean_size": 32.1}}}, {"quantity": "the wurtzite phase's gap, in eV", "methods_and_checks": ["DFT, from structures that the learned potential PET-MAD proposed. Each semilocal functional has its own relaxations, and any other method is a single point on those of r²SCAN+rVV10. The gap counts a defect's level. The nearest checks against measurements follow. The HSE06 gap, against AlScN, AlBN, AlYN and ZnMgO films: 12% off on 13 values (mark 10%); the changes are 39% off; 7 of 8 go the right way. This missed our marks."], "members": [{"member": "n = 0 (Al32Sc16N48)", "r²SCAN+rVV10": 3.7, "r²SCAN": 3.75, "PBEsol": 3.19, "LDA": 3.14, "HSE06": 4.58}, {"member": "n = 1 (Al31Sc16InN48)", "r²SCAN+rVV10": 3.78, "r²SCAN": 3.82, "PBEsol": 3.28, "LDA": 3.23, "HSE06": 4.65}, {"member": "n = 2 (Al30Sc16In2N48)", "r²SCAN+rVV10": 3.72, "r²SCAN": 3.75, "PBEsol": 3.25, "LDA": 3.21, "HSE06": 4.55}, {"member": "n = 4 (Al28Sc16In4N48)", "r²SCAN+rVV10": 3.56, "r²SCAN": 3.57, "PBEsol": 3.06, "LDA": 3.18, "HSE06": 4.31}, {"member": "n = 6 (Al26Sc16In6N48)", "r²SCAN+rVV10": 3.35, "r²SCAN": 3.36, "PBEsol": 2.85, "LDA": 3.0, "HSE06": 4.09}, {"member": "n = 8 (Al24Sc16In8N48)", "r²SCAN+rVV10": 3.16, "r²SCAN": 3.18, "PBEsol": 2.68, "LDA": 2.83, "HSE06": 3.89}], "agreement": {"margin": 0.03, "all methods": {"on_each_member's_sign": {"agree": 6, "disagree": 0}, "on_each_pair's_order": {"agree": 11, "disagree": 1, "too_close_to_tell": 3}}, "r²SCAN against r²SCAN+rVV10": {"on_each_member's_sign": {"agree": 6, "disagree": 0}, "on_each_pair's_order": {"agree": 14, "disagree": 0, "too_close_to_tell": 1}, "mean_difference": 0.0267, "mean_absolute_difference_as_percent_of_the_mean_size": 0.8, "mean_absolute_difference_in_changes_between_members_as_percent_of_their_mean_size": 6.9}, "PBEsol against r²SCAN+rVV10": {"on_each_member's_sign": {"agree": 6, "disagree": 0}, "on_each_pair's_order": {"agree": 13, "disagree": 0, "too_close_to_tell": 2}, "mean_difference": -0.493, "mean_absolute_difference_as_percent_of_the_mean_size": 13.9, "mean_absolute_difference_in_changes_between_members_as_percent_of_their_mean_size": 6.0}, "LDA against r²SCAN+rVV10": {"on_each_member's_sign": {"agree": 6, "disagree": 0}, "on_each_pair's_order": {"agree": 11, "disagree": 1, "too_close_to_tell": 3}, "mean_difference": -0.447, "mean_absolute_difference_as_percent_of_the_mean_size": 12.6, "mean_absolute_difference_in_changes_between_members_as_percent_of_their_mean_size": 43.2}, "HSE06 against r²SCAN+rVV10": {"on_each_member's_sign": {"agree": 6, "disagree": 0}, "on_each_pair's_order": {"agree": 14, "disagree": 0, "too_close_to_tell": 1}, "mean_difference": 0.8, "mean_absolute_difference_as_percent_of_the_mean_size": 22.6, "mean_absolute_difference_in_changes_between_members_as_percent_of_their_mean_size": 28.0}}}, {"quantity": "the barrier to uniform reversal by the layered hexagonal structure, in meV per formula unit", "methods_and_checks": ["DFT, from structures that the learned potential PET-MAD proposed. Each semilocal functional has its own relaxations, and any other method is a single point on those of r²SCAN+rVV10. A barrier is its top over the starting state, so it leaves out the larger climb from any lower structure on the way. Barriers have no measured values. The nearest checks against measurements follow, for r²SCAN+rVV10. The steepest slope of a uniform reversal's energy against its polarisation, in stress-free cells, against alloy films' coercive fields: 4.0 times as large on 9 values (mark 50%). This missed our marks. In clamped AlScN it's 6 times. Films switch by nuclei and moving walls. That slope's relative changes, against those of coercive fields: the changes are 39% off; 12 of 14 go the right way. This met our marks."], "members": [{"member": "n = 0 (Al32Sc16N48)", "r²SCAN+rVV10": 81.8, "r²SCAN": 91.2, "PBEsol": 52.7, "LDA": 46.0, "HSE06": 80.3}, {"member": "n = 1 (Al31Sc16InN48)", "r²SCAN+rVV10": 85.8, "r²SCAN": 95.1, "PBEsol": 58.2, "LDA": 51.9, "HSE06": 85.3}, {"member": "n = 2 (Al30Sc16In2N48)", "r²SCAN+rVV10": 94.4, "r²SCAN": 104.0, "PBEsol": 65.5, "LDA": 59.2, "HSE06": 94.2}, {"member": "n = 4 (Al28Sc16In4N48)", "r²SCAN+rVV10": 102.3, "r²SCAN": 112.1, "PBEsol": 75.1, "LDA": 68.9, "HSE06": 103.6}, {"member": "n = 6 (Al26Sc16In6N48)", "r²SCAN+rVV10": 110.3, "r²SCAN": 120.8, "PBEsol": 83.0, "LDA": 76.8, "HSE06": 113.1}, {"member": "n = 8 (Al24Sc16In8N48)", "r²SCAN+rVV10": 122.8, "r²SCAN": 133.8, "PBEsol": 95.5, "LDA": 89.4, "HSE06": 126.9}], "agreement": {"margin": 2.0, "all methods": {"on_each_member's_sign": {"agree": 6, "disagree": 0}, "on_each_pair's_order": {"agree": 15, "disagree": 0}}, "r²SCAN against r²SCAN+rVV10": {"on_each_member's_sign": {"agree": 6, "disagree": 0}, "on_each_pair's_order": {"agree": 15, "disagree": 0}, "mean_difference": 9.93, "mean_absolute_difference_as_percent_of_the_mean_size": 10.0, "mean_absolute_difference_in_changes_between_members_as_percent_of_their_mean_size": 4.2}, "PBEsol against r²SCAN+rVV10": {"on_each_member's_sign": {"agree": 6, "disagree": 0}, "on_each_pair's_order": {"agree": 15, "disagree": 0}, "mean_difference": -27.9, "mean_absolute_difference_as_percent_of_the_mean_size": 28.0, "mean_absolute_difference_in_changes_between_members_as_percent_of_their_mean_size": 5.1}, "LDA against r²SCAN+rVV10": {"on_each_member's_sign": {"agree": 6, "disagree": 0}, "on_each_pair's_order": {"agree": 15, "disagree": 0}, "mean_difference": -34.2, "mean_absolute_difference_as_percent_of_the_mean_size": 34.3, "mean_absolute_difference_in_changes_between_members_as_percent_of_their_mean_size": 6.2}, "HSE06 against r²SCAN+rVV10": {"on_each_member's_sign": {"agree": 6, "disagree": 0}, "on_each_pair's_order": {"agree": 15, "disagree": 0}, "mean_difference": 1.0, "mean_absolute_difference_as_percent_of_the_mean_size": 1.7, "mean_absolute_difference_in_changes_between_members_as_percent_of_their_mean_size": 13.8}}}, {"quantity": "the barrier on the lowest free path found, in meV per formula unit", "methods_and_checks": ["DFT, from structures that the learned potential PET-MAD proposed. Each semilocal functional has its own relaxations, and any other method is a single point on those of r²SCAN+rVV10. A barrier is its top over the starting state, so it leaves out the larger climb from any lower structure on the way. On a free path the rows of atoms needn't reverse in step, so its barrier depends on the cell's size. The main method is r²SCAN+rVV10. The other methods have only the saddle that is highest in the main one. Barriers have no measured values. The nearest checks against measurements follow, for r²SCAN+rVV10. The steepest slope of a uniform reversal's energy against its polarisation, in stress-free cells, against alloy films' coercive fields: 4.0 times as large on 9 values (mark 50%). This missed our marks. In clamped AlScN it's 6 times. Films switch by nuclei and moving walls. That slope's relative changes, against those of coercive fields: the changes are 39% off; 12 of 14 go the right way. This met our marks."], "members": [{"member": "n = 0 (Al32Sc16N48)", "r²SCAN+rVV10": 60.0, "r²SCAN": 58.1, "PBEsol": 56.9, "HSE06": 56.9}, {"member": "n = 1 (Al31Sc16InN48)", "note": "Its own record lists a doubt. In LDA no saddle was found near the free path's top, so it has no value there.", "r²SCAN+rVV10": 68.8, "r²SCAN": 67.3, "HSE06": 66.3}, {"member": "n = 2 (Al30Sc16In2N48)", "r²SCAN+rVV10": 66.9, "PBEsol": 64.0, "LDA": 64.8, "HSE06": 63.6}, {"member": "n = 4 (Al28Sc16In4N48)", "r²SCAN+rVV10": 67.4, "r²SCAN": 65.5, "PBEsol": 63.0, "LDA": 63.5}, {"member": "n = 6 (Al26Sc16In6N48)", "r²SCAN+rVV10": 76.3, "r²SCAN": 74.9, "PBEsol": 72.1, "LDA": 72.2, "HSE06": 74.3}, {"member": "n = 8 (Al24Sc16In8N48)", "r²SCAN+rVV10": 75.0, "r²SCAN": 73.3, "PBEsol": 71.6, "LDA": 72.2, "HSE06": 72.9}]}, {"quantity": "the polarisation that reverses by the layered hexagonal structure, in μC/cm²", "methods_and_checks": ["DFT, from structures that the learned potential PET-MAD proposed. Each semilocal functional has its own relaxations, and any other method is a single point on those of r²SCAN+rVV10. The nearest checks against measurements follow, for r²SCAN+rVV10. The polarisation, against the remanent one of AlScN, AlBN, AlYN, AlGdN, GaScN and ZnMgO films: 7% off on 15 values (mark 10%); the changes are 37% off; 6 of 6 go the right way. This met our marks."], "members": [{"member": "n = 0 (Al32Sc16N48)", "r²SCAN+rVV10": 110.5, "r²SCAN": 111.3, "PBEsol": 108.4, "LDA": 108.6}, {"member": "n = 1 (Al31Sc16InN48)", "r²SCAN+rVV10": 110.7, "r²SCAN": 111.5, "PBEsol": 109.1, "LDA": 109.4}, {"member": "n = 2 (Al30Sc16In2N48)", "r²SCAN+rVV10": 110.3, "r²SCAN": 111.0, "PBEsol": 108.9, "LDA": 109.3}, {"member": "n = 4 (Al28Sc16In4N48)", "r²SCAN+rVV10": 110.3, "r²SCAN": 110.9, "PBEsol": 109.5, "LDA": 110.1}, {"member": "n = 6 (Al26Sc16In6N48)", "r²SCAN+rVV10": 108.9, "r²SCAN": 109.6, "PBEsol": 108.6, "LDA": 109.2}, {"member": "n = 8 (Al24Sc16In8N48)", "r²SCAN+rVV10": 109.0, "r²SCAN": 109.5, "PBEsol": 108.8, "LDA": 109.6}], "agreement": {"margin": 0.3, "all methods": {"on_each_member's_sign": {"agree": 6, "disagree": 0}, "on_each_pair's_order": {"agree": 2, "disagree": 4, "too_close_to_tell": 9}}, "r²SCAN against r²SCAN+rVV10": {"on_each_member's_sign": {"agree": 6, "disagree": 0}, "on_each_pair's_order": {"agree": 10, "disagree": 0, "too_close_to_tell": 5}, "mean_difference": 0.683, "mean_absolute_difference_as_percent_of_the_mean_size": 0.6, "mean_absolute_difference_in_changes_between_members_as_percent_of_their_mean_size": 15.6}, "PBEsol against r²SCAN+rVV10": {"on_each_member's_sign": {"agree": 6, "disagree": 0}, "on_each_pair's_order": {"agree": 3, "disagree": 2, "too_close_to_tell": 10}, "mean_difference": -1.07, "mean_absolute_difference_as_percent_of_the_mean_size": 1.0, "mean_absolute_difference_in_changes_between_members_as_percent_of_their_mean_size": 103.7}, "LDA against r²SCAN+rVV10": {"on_each_member's_sign": {"agree": 6, "disagree": 0}, "on_each_pair's_order": {"agree": 2, "disagree": 3, "too_close_to_tell": 10}, "mean_difference": -0.583, "mean_absolute_difference_as_percent_of_the_mean_size": 0.8, "mean_absolute_difference_in_changes_between_members_as_percent_of_their_mean_size": 134.1}}}]}